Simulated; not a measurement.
{"formula": "Cu2AlBS4", "space_group": "I-4", "property": "point defect", "of": {"defect": "N on S's site"}, "method": {"name": "DD-RSH-CAM supercell at one k-point, with the atoms held where r²SCAN left them after a search in PBEsol, and corrected for its size", "program": "VASP 6.6.1, with our DFT code for the band gap and the permittivities, and pydefect 0.10.1 for the correction", "known_error": "Four deep acceptors' levels were 0.4 to 1.2 eV deeper than measured."}, "notes": ["Charges from +1 to −1 were calculated, in a supercell of 48 atoms whose images lie 9.5 Å apart. There, at one mean-value k-point, away from Γ, VASP relaxed nine defect structures with PBEsol, and then, with r²SCAN, the best at each charge that the defect held. A relaxation stops, often at its first step in the second functional, once it is predicted to gain under 4 meV more in the first or 8 meV in the second, and that gain is counted. One that runs out of steps may have up to 50 meV left. The size correction (after Kumagai and Oba) uses a static permittivity of 8.5.", "Only the nearest neighbours are listed, so longer bonds may be left out.", "The remaining notes are on the crystal's structure and ground state.", "r²SCAN puts Cu's and Ag's filled d levels too high, so such a compound's gap is typically 0.6 to 1.1 eV too narrow, and can close."], "caution": "Some of these results are doubtful; see the notes after them.", "values": {"host_band_gap_eV": 3.57, "stable_charges": [0, -1], "transition_levels": [{"charges": "0/-1", "above_valence_band_eV": 1.25, "below_conduction_band_eV": 2.33}]}, "structure": {"cell": {"a": 5.122, "c": 9.85}, "sites": [["Cu", "2a", 0, 0, 0], ["Cu", "2c", 0, 0.5, 0.25], ["Al", "2b", 0, 0, 0.5], ["B", "2d", 0, 0.5, 0.75], ["S", "8g", 0.2192, 0.2794, 0.6362]], "relaxed_in": "r²SCAN", "starting_structure": "a calculated one, made by putting other elements into a structure from the Materials Project or the Crystallography Open Database and relaxing it with the learned potential PET-OMat"}, "ground_state": {"method": "r²SCAN", "program": "our DFT code", "energy_above_hull_meV_per_atom": 12, "magnetic_order": "none"}, "notes_on_the_results": {"notes": ["VASP then ran DD-RSH-CAM on three of the defect's structures and on the perfect cell, with the atoms held. Those are the states that were stable in r²SCAN or might become so, and the hybrid hasn't tested any other charge. The valence-band top is the perfect cell's highest level, moved by r²SCAN's step from its k-point to the true top, and the gap of 3.6 eV is DD-RSH-CAM's by our DFT code. DD-RSH-CAM's share of exact exchange falls from 100% at short range to 15% at long range, which is the inverse of the crystal's electronic permittivity, and is half way between at 0.4 Å. In our tests DD-RSH-CAM gives Cu₂O its measured gap, but makes those of CuCl, CuBr and CuI 0.5 to 0.8 eV too wide.", "As the Fermi level rises through the gap, the defect's charge goes from 0 to −1. (0/−1) lies 1.25 eV above the valence-band top and 2.33 eV below the conduction-band bottom. No positive state was found to be stable in the gap.", "Counting from the valence-band top, the study from r²SCAN's energies, in HSE06's gap of 3.0 eV, has (0/−1) at 0.92 eV. That puts (0/−1) 2.09 eV below HSE06's conduction-band bottom. Not all of that study's levels are settled.", "At a charge of −1, it has 1 B at 1.46 Å, 1 Al at 1.84 Å and 2 Cu at 2.01 to 2.06 Å, where S had 1 B at 1.95 Å, 1 Al at 2.26 Å and 2 Cu at 2.27 to 2.32 Å. At a charge of 0, with one unpaired electron and 81% of the atoms' spin on one Cu, it has 1 B at 1.50 Å, 1 Al at 1.88 Å and 2 Cu at 1.98 to 2.01 Å, where S had 1 B at 1.95 Å, 1 Al at 2.26 Å and 2 Cu at 2.27 to 2.32 Å, and lies 0.3 Å off the site.", "At a charge of 0, DD-RSH-CAM leaves a force of 1.1 eV/Å, net of any in the perfect cell, on an atom, so that state might gain up to some tenths of an eV by relaxing."]}, "run_times": {"this_property": ["Our DFT code, r²SCAN DFPT permittivity and Born charges with their ground state (8 atoms, 128 k-points, further k-points of its own for the field's response): 10 s on 16 vCPUs (AMD EPYC).", "Our DFT code, RPA@r²SCAN dielectric matrix at one q-point with its ground state (8 atoms, 9 k-points, 1,160 empty bands, 150 eV screening cutoff): 27 s on 16 vCPUs (AMD EPYC).", "Our DFT code, DD-RSH-CAM single point (8 atoms, 75 k-points): 25 s on 16 vCPUs (AMD EPYC).", "Our DFT code, DD-RSH-CAM's screened stand-in single point with band energies (8 atoms, 75 k-points, bands at 4 k-points): 46 s on 16 vCPUs (AMD EPYC).", "Our DFT code, r²SCAN single point (8 atoms, 75 k-points): 6 s on 4 vCPUs (AMD EPYC).", "Our DFT code, HSE06 single point with band energies (8 atoms, 75 k-points, bands at 4 k-points): 32 s on 16 vCPUs (AMD EPYC).", "Our DFT code, r²SCAN single point with band energies (8 atoms, 128 k-points, bands at 4 k-points): 6 s on 4 vCPUs (AMD EPYC).", "Our DFT code, r²SCAN DFPT Γ-point phonons, permittivity and Born charges with their ground state (8 atoms, 128 k-points, further k-points of its own for the field's response): 17 s on 16 vCPUs (AMD EPYC).", "pydefect, finite-size charge corrections, 16 runs: 2 to 3 s each on 4 vCPUs (AMD EPYC), summing to 37 s.", "Its runs, timed or not, include those on the perfect crystal, and the semilocal search for the defect's structures."]}}